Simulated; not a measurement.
{"subject": "A step of wet etching: the Si–N bond of Si(NH₂)₂(OH)–NHSiH₃, attacked in water by NH₂O⁻, with 3 further water molecules", "context": "The cluster is a free molecule that stands for one site of silicon nitride, with no lattice to hold it. The etchant is met in alkalis with hydroxylamine. Clusters and etchants are crossed systematically, so this needn't be a workable etch, and one step's rate isn't a film's etch rate.", "cluster_smiles": "N[Si:1](N)(O)[NH:2][SiH3]", "etchant_smiles": "[O-:3]N", "numbered_atoms": "1 is the centre, 2 leaves it, and 3 or an atom like it attacks. Protons on N, O, S and halogens are free to move, so the names are of the starting forms.", "total_charge": -1, "method": {"search": "A learned potential (OrbMol-v2), with a correction for the solvent that we fitted to DFT, searched at random for the complexes, intermediates and saddles, with protons passing directly or by way of the other molecules. It kept only paths on which the named etchant breaks the named bond, though a water may bind the centre too, and which leave the cluster's other bonds whole. So an attack by another of the molecules, on another bond or on a capping group may be faster. Most of that search ran on a quicker network that we taught to copy the potential, which then refined the lowest. All structures are closed shells, so no path by way of radicals, or of the solid's own electrons and holes, was searched.", "structures_and_vibrations": "B3LYP-D4 in PySCF, in a C-PCM continuum of water with SMD's radii (but at least 2 Å for metals), then converged the lowest candidates, followed each saddle downhill to both its ends by relaxations in short steps, and gave the vibrations, by differences of its forces. Its basis is def2-SVP on H to F, and def2-TZVP on heavier atoms without the main groups' f functions, with diffuse functions on N, chalcogens and halogens. Every structure, vibration and energy here is from DFT or beyond. ", "energies": "Final energies are single points by PySCF, in the def2-TZVPD basis with density fitting, in SMD's continuum of water at 25 °C, with SMD18's radii for Br and I and at least 2 Å for each metal. Elements past Kr have def2's scalar-relativistic core potentials, and there is no other relativity, no spin–orbit coupling and no counterpoise correction. The second continuum is C-PCM, with 1.2 times the van der Waals radii (1.32 Å for H, and at least 2.4 Å for metals) and no surface tensions. The values in a vacuum are on the same structures. There most ions with two or more negative charges don't bind their last electrons, which only the basis holds in. CCSD(T) is a composite estimate of its basis limit in a vacuum, with ωB97M-V's solvation energy added: Hartree–Fock in quadruple zeta, MP2's correlation extrapolated from triple and quadruple zeta (both by PySCF), and Psi4's DLPNO-CCSD(T) less its local MP2 in triple zeta, with its normal cut-offs, but for a tight one on pairs and looser ones on triples. The bases are jun-cc-pV(n+d)Z for H, B to F and Al to Cl, cc-pwCVnZ for the d block, and aug-cc-pwCVnZ less its highest diffuse shell for the heavier p block, with core potentials from Cu on. The d block's outer cores and the heavier p block's d shells are correlated, and other cores are frozen. On 14 small reactions of ours, the local approximation was 0.014 eV (0.6% of their mean size) from canonical CCSD(T) on average, and at most 0.04 eV (3%), and bound every complex a little too weakly.", "charges_and_bond_orders": "Charges, Wiberg's bond orders (both in intrinsic atomic orbitals) and frontier levels are ωB97M-V's in SMD. Atoms are numbered by their lines in that point's own structure, and angles are in degrees.", "free_energies": "A free energy adds to each method's energy the zero-point and thermal terms of a rigid rotor and harmonic oscillator, with Grimme's free-rotor entropy for soft modes, at 1 mol/L. Each state is the lowest arrangement that was found for it, with no symmetry number or entropy of conformers, so values are for one bond. Changes of conformer and of hydrogen bonds, the moves of protons away from an intermediate's centre or within the reactants' and products' complexes, and a metal's uptake of water are all taken to be fast.", "barriers_and_rates": "The barrier is the largest rise in free energy along the path, from the separate reactants, their complex, or any intermediate that is reached before that rise's top. B3LYP-D4, with estimated thermal terms, judges which minima off the path are so reached. But where such a minimum seemed deep enough to raise the barrier, and its way in lay within about 30 kJ/mol of that top, ωB97M-V at 25 °C settles it for all methods. Every method's barrier is along the path that is lowest by ωB97M-V, which needn't be its own lowest. Rates are Eyring's, with no tunnelling or recrossing. The continuum is that of pure water at 25 °C at every temperature, which is a rough stand-in for a hot or concentrated bath, and its own entropy is counted in the energy. Bringing molecules together costs a gas's entropy here, so a barrier from the separate reactants probably grows too fast with temperature, by roughly 15 kJ/mol in 100 K, and these rates give no reliable activation energy."}, "known_errors": "These calculations missed their check against measurements, in every method. On 31 measured rates of molecules in water, ωB97M-V's barriers are 13 kJ/mol (17%) off on average, which is over a hundredfold in rate. It orders 49 of 53 clearly different pairs of molecules' rates rightly, but its differences are about as far off as the measured ones are large. Against 19 etch rates of Si, Ge and their compounds, each taken as one site's barrier, it's 27 kJ/mol (30%) off, and orders only 16 of 21 clear pairs rightly, so it doesn't predict selectivities. Its 22 activation energies are 30 kJ/mol (51%) too low on average. No molecule tested an oxidation, fluoride's attack on Si, or any bond of Si or Ge but Si–O, and nothing tested HfO₂, ZrO₂, a low-k film or any III–V compound but AlN. For Si–N bonds, ωB97M-V's barriers are 38 kJ/mol (40%) too low on average against six etch rates of silicon nitride, and they wrongly make it faster than silica in dilute HF. In our own tests, three new searches in place of the one, with an earlier and less thorough way of following them up, moved 102 barriers by 4 kJ/mol (6%) on average, 13 of them by over 10, and by at most 26. Converging and vibrating the structures again in a triple-zeta basis on every atom moved 21 smaller cases' barriers by 1.2 kJ/mol (1.4%) on average, and by at most 4. The forces leave out the grid's response. Adding it, on a finer grid, moved 34 structures' free energies by 0.3 kJ/mol on average (0.4% of a typical barrier), and by at most 3.", "separate_reactants": {"about": "The zero of every level is the cluster alone at 1 mol/L, and the etchant together with its waters at 1 mol/L, each in the continuum. The etchant's waters are arranged as in a further search, for forms with fewer hydrogen bonds, whose softer vibrations lower the free energy. ", "cluster": {"centre": "Si2", "centre's_charge": 1.8, "centre's_neighbours": [{"atoms": "Si2–N5", "group": "NH(Si), which leaves", "length_ang": 1.723, "bond_order": 0.75, "charge": -1.21, "hydrogen_bonds_accepted": 0}, {"atoms": "Si2–N1", "group": "NH₂", "length_ang": 1.705, "bond_order": 0.84, "charge": -1.05, "hydrogen_bonds_accepted": 0, "angle_from_the_leaving_atom": 107}, {"atoms": "Si2–N3", "group": "NH₂", "length_ang": 1.713, "bond_order": 0.81, "charge": -1.06, "hydrogen_bonds_accepted": 0, "angle_from_the_leaving_atom": 121}, {"atoms": "Si2–O4", "group": "OH", "length_ang": 1.667, "bond_order": 0.7, "charge": -0.92, "hydrogen_bonds_accepted": 0, "angle_from_the_leaving_atom": 100}], "highest_filled_eV": -9.376, "lowest_empty_eV": 0.776}, "etchant_with_its_waters": {"molecules": "H₂NO⁻ + 3 H₂O", "highest_filled_eV": -8.154, "imaginary_modes_counted_as_real_per_cm": ["20i"]}}, "mechanism": "associative: the centre takes a new group, and the bond breaks afterwards", "lowest_path_found": [{"point": "the reactants' complex", "molecules": "Si₂H₈N₃O⁻ + H₃NO + 3 H₂O", "free_energy_at_25_C_kJ_per_mol": {"ωB97M-V": -2.8, "PBE0-D3(BJ)": -6.9, "r²SCAN-D4": -7.8, "LC-ωPBE-D3(BJ)": -1.4, "ωB97M-V in C-PCM": -3.5}, "energy_without_thermal_terms_by_ωB97M-V_kJ_per_mol": -77.4, "centre": "Si2", "centre's_charge": 1.75, "centre's_neighbours": [{"atoms": "Si2–N5", "group": "NH(Si), which leaves", "length_ang": 1.736, "bond_order": 0.73, "charge": -1.2, "hydrogen_bonds_accepted": 0}, {"atoms": "Si2–N1", "group": "NH₂", "length_ang": 1.731, "bond_order": 0.77, "charge": -1.05, "hydrogen_bonds_accepted": 0, "angle_from_the_leaving_atom": 103}, {"atoms": "Si2–N3", "group": "NH₂", "length_ang": 1.752, "bond_order": 0.72, "charge": -1.02, "hydrogen_bonds_accepted": 1, "angle_from_the_leaving_atom": 103}, {"atoms": "Si2–O4", "group": "O", "length_ang": 1.607, "bond_order": 0.89, "charge": -1.03, "hydrogen_bonds_accepted": 3, "angle_from_the_leaving_atom": 117}]}, {"point": "saddle 1", "what": "Between the two ends of its descents, Si2–O7 forms.", "unstable_mode_per_cm": "134i", "that_mode_mostly_changes": ["Si2–O7"], "free_energy_at_25_C_kJ_per_mol": {"ωB97M-V": 43.3, "PBE0-D3(BJ)": 44.4, "r²SCAN-D4": 39.4, "LC-ωPBE-D3(BJ)": 47.7, "ωB97M-V in C-PCM": 47.1}, "energy_without_thermal_terms_by_ωB97M-V_kJ_per_mol": -35.7, "centre": "Si2", "centre's_charge": 1.75, "centre's_neighbours": [{"atoms": "Si2–N5", "group": "NH(Si), which leaves", "length_ang": 1.731, "bond_order": 0.74, "charge": -1.18, "hydrogen_bonds_accepted": 0}, {"atoms": "Si2–N1", "group": "NH₂", "length_ang": 1.756, "bond_order": 0.73, "charge": -1.05, "hydrogen_bonds_accepted": 0, "angle_from_the_leaving_atom": 98}, {"atoms": "Si2–N3", "group": "NH₂", "length_ang": 1.757, "bond_order": 0.72, "charge": -1.0, "hydrogen_bonds_accepted": 1, "angle_from_the_leaving_atom": 114}, {"atoms": "Si2–O4", "group": "OH", "length_ang": 1.665, "bond_order": 0.74, "charge": -0.95, "hydrogen_bonds_accepted": 0, "angle_from_the_leaving_atom": 122}, {"atoms": "Si2–O7", "group": "O(N)", "length_ang": 2.394, "bond_order": 0.19, "charge": -0.64, "hydrogen_bonds_accepted": 2, "angle_from_the_leaving_atom": 79}]}, {"point": "intermediate 1", "what": "an adduct", "molecules": "Si₂H₁₁N₄O₂⁻ + 3 H₂O", "free_energy_at_25_C_kJ_per_mol": {"ωB97M-V": 19.8, "PBE0-D3(BJ)": 20.1, "r²SCAN-D4": 16.8, "LC-ωPBE-D3(BJ)": 22.8, "ωB97M-V in C-PCM": 24.6}, "energy_without_thermal_terms_by_ωB97M-V_kJ_per_mol": -71.8, "centre": "Si2", "centre's_charge": 1.73, "centre's_neighbours": [{"atoms": "Si2–N5", "group": "NH(Si), which leaves", "length_ang": 1.751, "bond_order": 0.72, "charge": -1.18, "hydrogen_bonds_accepted": 0}, {"atoms": "Si2–N1", "group": "NH₂", "length_ang": 1.769, "bond_order": 0.7, "charge": -1.0, "hydrogen_bonds_accepted": 1, "angle_from_the_leaving_atom": 120}, {"atoms": "Si2–N3", "group": "NH₂", "length_ang": 1.826, "bond_order": 0.63, "charge": -1.0, "hydrogen_bonds_accepted": 1, "angle_from_the_leaving_atom": 94}, {"atoms": "Si2–O4", "group": "OH", "length_ang": 1.689, "bond_order": 0.71, "charge": -0.95, "hydrogen_bonds_accepted": 0, "angle_from_the_leaving_atom": 120}, {"atoms": "Si2–O7", "group": "O(N)", "length_ang": 1.948, "bond_order": 0.39, "charge": -0.61, "hydrogen_bonds_accepted": 1, "angle_from_the_leaving_atom": 82}]}, {"point": "saddle 2", "what": "Between the two ends of its descents, H23 moves from O9 to N5.", "unstable_mode_per_cm": "910i", "that_mode_mostly_changes": ["O9–H23", "N5–H23"], "free_energy_at_25_C_kJ_per_mol": {"ωB97M-V": 57.1, "PBE0-D3(BJ)": 53.4, "r²SCAN-D4": 47.4, "LC-ωPBE-D3(BJ)": 55.9, "ωB97M-V in C-PCM": 61.5}, "energy_without_thermal_terms_by_ωB97M-V_kJ_per_mol": -19.1, "centre": "Si2", "centre's_charge": 1.73, "centre's_neighbours": [{"atoms": "Si2–N5", "group": "NH₂(Si), which leaves", "length_ang": 1.957, "bond_order": 0.46, "charge": -1.03, "hydrogen_bonds_accepted": 0}, {"atoms": "Si2–N1", "group": "NH₂", "length_ang": 1.733, "bond_order": 0.8, "charge": -1.04, "hydrogen_bonds_accepted": 0, "angle_from_the_leaving_atom": 90}, {"atoms": "Si2–N3", "group": "NH₂", "length_ang": 1.764, "bond_order": 0.71, "charge": -1.01, "hydrogen_bonds_accepted": 1, "angle_from_the_leaving_atom": 90}, {"atoms": "Si2–O4", "group": "OH", "length_ang": 1.7, "bond_order": 0.66, "charge": -0.9, "hydrogen_bonds_accepted": 1, "angle_from_the_leaving_atom": 88}, {"atoms": "Si2–O7", "group": "O(N)", "length_ang": 1.811, "bond_order": 0.52, "charge": -0.7, "hydrogen_bonds_accepted": 0, "angle_from_the_leaving_atom": 177}], "other_changing_bonds": [{"atoms": "N5–H23", "length_ang": 1.23, "bond_order": 0.5}, {"atoms": "O9–H23", "length_ang": 1.302, "bond_order": 0.36}]}, {"point": "intermediate 2", "what": "an adduct", "molecules": "Si₂H₁₂N₄O₂ + OH⁻ + 2 H₂O", "free_energy_at_25_C_kJ_per_mol": {"ωB97M-V": 53.8, "PBE0-D3(BJ)": 58.0, "r²SCAN-D4": 50.6, "LC-ωPBE-D3(BJ)": 59.4, "ωB97M-V in C-PCM": 56.9}, "energy_without_thermal_terms_by_ωB97M-V_kJ_per_mol": -30.0, "centre": "Si2", "centre's_charge": 1.76, "centre's_neighbours": [{"atoms": "Si2–N5", "group": "NH₂(Si), which leaves", "length_ang": 2.18, "bond_order": 0.31, "charge": -0.96, "hydrogen_bonds_accepted": 0}, {"atoms": "Si2–N1", "group": "NH₂", "length_ang": 1.736, "bond_order": 0.78, "charge": -1.04, "hydrogen_bonds_accepted": 0, "angle_from_the_leaving_atom": 85}, {"atoms": "Si2–N3", "group": "NH₂", "length_ang": 1.752, "bond_order": 0.73, "charge": -1.01, "hydrogen_bonds_accepted": 1, "angle_from_the_leaving_atom": 85}, {"atoms": "Si2–O4", "group": "OH", "length_ang": 1.664, "bond_order": 0.72, "charge": -0.94, "hydrogen_bonds_accepted": 0, "angle_from_the_leaving_atom": 88}, {"atoms": "Si2–O7", "group": "O(N)", "length_ang": 1.752, "bond_order": 0.56, "charge": -0.7, "hydrogen_bonds_accepted": 0, "angle_from_the_leaving_atom": 177}]}, {"point": "saddle 3", "what": "Between the two ends of its descents, Si2–N5 breaks.", "unstable_mode_per_cm": "132i", "that_mode_mostly_changes": ["Si2–N5"], "free_energy_at_25_C_kJ_per_mol": {"ωB97M-V": 53.1, "PBE0-D3(BJ)": 58.5, "r²SCAN-D4": 50.3, "LC-ωPBE-D3(BJ)": 60.8, "ωB97M-V in C-PCM": 55.6}, "energy_without_thermal_terms_by_ωB97M-V_kJ_per_mol": -27.9, "note": "By ωB97M-V, with the thermal terms, it lies under a neighbouring minimum, and so is no barrier from that side.", "centre": "Si2", "centre's_charge": 1.77, "centre's_neighbours": [{"atoms": "Si2–N5", "group": "NH₂(Si), which leaves", "length_ang": 2.434, "bond_order": 0.2, "charge": -0.99, "hydrogen_bonds_accepted": 0}, {"atoms": "Si2–N1", "group": "NH₂", "length_ang": 1.723, "bond_order": 0.8, "charge": -1.04, "hydrogen_bonds_accepted": 0, "angle_from_the_leaving_atom": 82}, {"atoms": "Si2–N3", "group": "NH₂", "length_ang": 1.742, "bond_order": 0.75, "charge": -1.02, "hydrogen_bonds_accepted": 1, "angle_from_the_leaving_atom": 82}, {"atoms": "Si2–O4", "group": "OH", "length_ang": 1.649, "bond_order": 0.75, "charge": -0.94, "hydrogen_bonds_accepted": 0, "angle_from_the_leaving_atom": 85}, {"atoms": "Si2–O7", "group": "O(N)", "length_ang": 1.725, "bond_order": 0.61, "charge": -0.68, "hydrogen_bonds_accepted": 0, "angle_from_the_leaving_atom": 177}]}, {"point": "the products' complex", "molecules": "SiH₆N₃O₂⁻ + SiH₅N + 3 H₂O", "free_energy_at_25_C_kJ_per_mol": {"ωB97M-V": -17.0, "PBE0-D3(BJ)": -14.5, "r²SCAN-D4": -18.9, "LC-ωPBE-D3(BJ)": -10.3, "ωB97M-V in C-PCM": -15.5}, "energy_without_thermal_terms_by_ωB97M-V_kJ_per_mol": -80.6, "centre": "Si2", "centre's_charge": 1.79, "centre's_neighbours": [{"atoms": "Si2–N5", "group": "NH₂(Si), which leaves", "length_ang": 3.976, "bond_order": 0, "charge": -1.02, "hydrogen_bonds_accepted": 1}, {"atoms": "Si2–N1", "group": "NH₂", "length_ang": 1.723, "bond_order": 0.79, "charge": -1.06, "hydrogen_bonds_accepted": 0}, {"atoms": "Si2–N3", "group": "NH₂", "length_ang": 1.718, "bond_order": 0.79, "charge": -1.07, "hydrogen_bonds_accepted": 0}, {"atoms": "Si2–O4", "group": "O", "length_ang": 1.599, "bond_order": 0.9, "charge": -1.04, "hydrogen_bonds_accepted": 3}, {"atoms": "Si2–O7", "group": "O(N)", "length_ang": 1.702, "bond_order": 0.6, "charge": -0.67, "hydrogen_bonds_accepted": 1}]}], "barrier": {"at_25_C_kJ_per_mol": {"ωB97M-V": 59.9, "PBE0-D3(BJ)": 65.4, "r²SCAN-D4": 58.3, "LC-ωPBE-D3(BJ)": 62.2, "ωB97M-V in C-PCM": 65.0}, "range_over_the_methods_kJ_per_mol": 7.1, "that_range_as_percent_of_ωB97M-V's_barrier": 12, "by_ωB97M-V_it_runs": "from the reactants' complex to saddle 2", "its_parts_by_ωB97M-V_kJ_per_mol": {"energy_in_a_vacuum": 66.2, "the_continuum": -8.0, "zero_point_energy": -6.1, "thermal_enthalpy": -4.8, "minus_T_times_entropy": 12.7}, "the_same_rise_by_the_structures'_B3LYP-D4_kJ_per_mol": 78.2}, "rates": [{"celsius": 25, "barrier_by_ωB97M-V_kJ_per_mol": 59.9, "log10_of_the_rate_per_second_with_1_mol_per_L_of_etchant": {"ωB97M-V": 2.3, "PBE0-D3(BJ)": 1.3, "r²SCAN-D4": 2.6, "LC-ωPBE-D3(BJ)": 1.9, "ωB97M-V in C-PCM": 1.4}, "log10_of_the_dilute_rate_constant_from_the_separate_reactants_by_ωB97M-V_L_per_mol_s": 2.8}, {"celsius": 80, "barrier_by_ωB97M-V_kJ_per_mol": 69.7, "log10_of_the_rate_per_second_with_1_mol_per_L_of_etchant": {"ωB97M-V": 2.6, "PBE0-D3(BJ)": 2.4, "r²SCAN-D4": 3.6, "LC-ωPBE-D3(BJ)": 2.0, "ωB97M-V in C-PCM": 1.9}}], "net_reaction": {"about": "That bond's reaction with the neutral reagent, between separate molecules in the continuum with no explicit water, each at 1 mol/L but for water, which is pure. Against eight measured equilibria, ωB97M-V's net reactions are 28 kJ/mol (109%) too favourable for the four in which HF replaces a borate's OH, and 6 (47%) off on average for the rest.", "smiles": "NO + N[Si](N)(O)N[SiH3] >> NO[Si](N)(N)O + N[SiH3]", "free_energy_at_25_C_kJ_per_mol": {"ωB97M-V": -26.4, "PBE0-D3(BJ)": -22.4, "r²SCAN-D4": -29.0, "LC-ωPBE-D3(BJ)": -21.7, "CCSD(T)": -25.5, "ωB97M-V in C-PCM": -26.3}, "energy_without_thermal_terms_by_ωB97M-V_kJ_per_mol": -21.6}, "other_saddles_or_held_points": {"about": "These are the structures' own B3LYP-D4 energies, with no thermal terms, above the reactants' complex. None is on the paths above.", "list": [{"between": ["the products' complex", "intermediate 1"], "is_a_saddle": true, "energy_kJ_per_mol": 76.7, "changing_bonds_ang": ["Si–N 2.00", "N–H 1.27", "O–H 1.25"]}]}, "starts_in_the_search": 9214, "series": ["Si–NHSiH₃, with NH₂ or OH on the centre, in which what changes is the number of OH groups on the centre", "Si(NH₂)₂(OH)–NHSiH₃ with each etchant"], "structures_ang": {"the separate cluster": ["N -0.468 0.579 2.081", "Si -0.015 0.574 0.437", "N 1.290 1.677 0.331", "O -1.118 1.071 -0.710", "N 0.180 -1.072 -0.034", "Si -0.251 -1.839 -1.521", "H -0.494 1.441 2.620", "H -1.112 -0.114 2.453", "H 1.650 1.953 -0.581", "H 2.042 1.643 1.017", "H -1.260 2.024 -0.802", "H 0.674 -1.667 0.631", "H -1.722 -1.955 -1.709", "H 0.326 -3.207 -1.509", "H 0.279 -1.109 -2.703"], "the reactants' complex": ["N 2.255 0.593 -1.330", "Si 0.838 0.649 -0.340", "N 0.225 2.217 0.145", "O -0.350 -0.117 -1.105", "N 1.375 -0.039 1.161", "Si 2.584 -1.243 1.398", "O -1.487 -1.997 0.282", "N -1.969 -1.381 1.477", "O -2.106 1.448 1.606", "O 0.051 -1.259 -3.437", "O -2.723 1.088 -1.285", "H 2.147 0.633 -2.342", "H 3.087 1.110 -1.050", "H -0.208 2.773 -0.594", "H 0.870 2.818 0.659", "H -1.043 -1.252 -0.243", "H 0.810 0.177 1.982", "H 2.479 -1.734 2.797", "H 2.428 -2.405 0.483", "H 3.967 -0.730 1.199", "H -2.924 -1.730 1.601", "H -1.427 -1.783 2.248", "H -1.277 1.774 1.167", "H -2.032 0.458 1.562", "H -0.815 -1.249 -3.869", "H -0.103 -0.818 -2.544", "H -1.828 0.640 -1.274", "H -2.822 1.358 -0.354"], "saddle 1": ["N 2.719 0.154 -0.182", "Si 1.052 -0.379 -0.040", "N 0.529 -0.635 -1.697", "O 1.318 -1.767 0.840", "N 0.398 1.046 0.692", "Si 1.276 2.309 1.460", "O -1.198 -1.078 0.383", "N -1.202 -2.506 0.432", "O -0.803 1.614 -2.586", "O -2.894 0.157 -1.191", "O -1.640 -0.448 2.881", "H 2.923 0.929 -0.811", "H 3.427 -0.567 -0.314", "H -0.247 -1.279 -1.842", "H 1.287 -0.885 -2.333", "H 0.496 -2.332 0.830", "H -0.614 1.102 0.778", "H 2.151 1.852 2.573", "H 2.135 3.096 0.534", "H 0.275 3.248 2.038", "H -1.940 -2.795 1.082", "H -1.499 -2.852 -0.487", "H -0.248 0.825 -2.299", "H -0.877 1.529 -3.548", "H -2.294 0.720 -1.721", "H -2.266 -0.357 -0.589", "H -1.443 -0.656 1.909", "H -0.823 -0.046 3.210"], "intermediate 1": ["N -0.632 -0.756 1.422", "Si -0.624 0.736 0.472", "N -0.027 1.735 1.878", "O -2.089 1.550 0.257", "N 0.751 1.129 -0.538", "Si 0.817 0.783 -2.221", "O -1.068 -0.377 -1.064", "N -2.366 -0.254 -1.629", "O 2.327 0.615 2.742", "O -0.155 -2.900 -1.141", "O 1.873 -1.774 0.902", "H 0.949 -1.426 1.111", "H -1.275 -1.487 1.126", "H 0.141 2.712 1.627", "H -0.684 1.762 2.661", "H -2.588 1.099 -0.468", "H 1.489 1.711 -0.148", "H -0.336 1.240 -3.046", "H 1.156 -0.609 -2.618", "H 1.975 1.596 -2.729", "H -0.684 -0.650 2.434", "H -2.806 -1.177 -1.574", "H 1.462 1.048 2.439", "H 2.359 -0.214 2.232", "H 0.602 -2.857 -0.533", "H -0.499 -1.964 -1.133", "H -2.232 -0.063 -2.628", "H 2.166 -1.209 0.170"], "saddle 2": ["N -0.945 -2.045 0.328", "Si 0.162 -0.790 -0.121", "N -0.044 0.089 -1.637", "O 1.441 -0.304 0.887", "N -0.952 0.535 0.793", "Si -0.845 0.645 2.547", "O 1.181 -2.066 -0.906", "N 2.584 -1.798 -0.938", "O -0.478 2.823 -0.179", "O -2.542 -0.656 -2.622", "O 2.084 2.408 0.488", "H -0.826 -2.989 -0.027", "H -1.904 -1.866 0.607", "H 0.612 -0.141 -2.381", "H -0.150 1.102 -1.581", "H 2.251 -0.739 0.527", "H -1.926 0.372 0.519", "H -0.623 -0.668 3.196", "H 0.247 1.569 2.922", "H -2.125 1.200 3.064", "H 3.040 -2.713 -0.890", "H 2.803 -1.428 -1.870", "H -0.731 1.657 0.341", "H -0.972 3.470 0.346", "H -2.814 -1.405 -2.071", "H -1.639 -0.404 -2.263", "H 1.955 1.453 0.680", "H 1.158 2.690 0.239"], "intermediate 2": ["N -1.899 0.748 1.334", "Si -0.339 0.018 1.117", "N -0.130 -1.698 0.832", "O 0.974 1.000 0.830", "N -0.795 0.139 -1.011", "Si -1.323 1.714 -1.646", "O 0.100 -0.013 2.813", "N -0.716 -0.850 3.645", "O 1.518 -0.677 -2.501", "O 2.349 -2.192 -0.491", "O 2.014 1.638 -1.631", "H -2.668 0.578 0.692", "H -2.258 0.816 2.283", "H -0.688 -2.142 0.105", "H -0.215 -2.256 1.681", "H 1.286 1.220 -0.078", "H -1.535 -0.550 -1.180", "H -2.797 1.778 -1.519", "H -0.958 1.822 -3.080", "H -0.700 2.820 -0.896", "H -0.052 -1.346 4.247", "H -1.213 -0.213 4.276", "H 0.028 -0.216 -1.555", "H 1.507 -0.836 -3.455", "H 2.112 -1.685 -1.323", "H 1.544 -2.049 0.068", "H 1.885 0.704 -2.072", "H 2.966 1.729 -1.484"], "saddle 3": ["N -1.998 0.624 1.731", "Si -0.467 -0.078 1.368", "N -0.282 -1.725 0.833", "O 0.766 0.933 0.947", "N -1.230 0.235 -0.923", "Si -1.725 1.868 -1.349", "O -0.015 -0.287 3.019", "N 1.347 -0.618 3.324", "O 1.020 -0.704 -2.573", "O 2.182 -2.065 -0.614", "O 1.711 1.480 -1.523", "H -2.804 0.471 1.133", "H -2.282 0.610 2.709", "H -0.794 -2.045 0.014", "H -0.387 -2.418 1.574", "H 1.061 1.097 0.015", "H -2.009 -0.421 -1.024", "H -3.159 2.011 -1.003", "H -1.556 2.125 -2.803", "H -0.934 2.870 -0.605", "H 1.512 -1.558 2.947", "H 1.927 0.007 2.752", "H -0.472 -0.126 -1.533", "H 1.177 -0.788 -3.524", "H 1.825 -1.604 -1.431", "H 1.420 -1.986 0.009", "H 1.490 0.592 -2.029", "H 2.675 1.499 -1.439"], "the products' complex": ["N -0.315 -1.576 2.738", "Si 0.375 -0.885 1.319", "N 1.868 -1.705 1.091", "O 0.586 0.698 1.239", "N 0.023 -0.017 -2.546", "Si -1.190 0.912 -3.358", "O -0.771 -1.194 0.099", "N -1.043 -2.585 -0.169", "O 1.845 1.573 -0.967", "O 1.584 1.997 3.297", "O -1.478 2.277 0.769", "H 0.235 -1.580 3.595", "H -1.290 -1.378 2.954", "H 2.545 -1.320 0.434", "H 1.890 -2.722 1.070", "H 0.540 -0.697 -3.104", "H -0.256 -0.449 -1.655", "H -2.357 0.135 -3.867", "H -1.707 1.918 -2.397", "H -0.566 1.597 -4.517", "H -2.040 -2.698 0.037", "H -0.972 -2.663 -1.188", "H 1.423 1.278 -0.113", "H 1.304 1.097 -1.639", "H 1.194 1.493 2.518", "H 0.857 2.545 3.624", "H -1.581 2.293 -0.194", "H -0.703 1.656 0.931"]}, "run_times": ["search by a learned potential (OrbMol-v2) plus a model of solvation (28 atoms): 736 s on 32 vCPUs (AMD EPYC).", "convergence of saddles, with the descents to their ends, by B3LYP-D4 in C-PCM water, in PySCF, 4 runs (28 atoms): 583 to 636 s each on 8 vCPUs (AMD EPYC).", "relaxation of the lowest candidates by B3LYP-D4 in C-PCM water, in PySCF, 4 runs (28 atoms): 397 to 586 s each on 8 vCPUs (AMD EPYC, Intel Xeon).", "vibrations by B3LYP-D4 in C-PCM water, in PySCF, 8 runs (15 to 28 atoms): 123 to 1,339 s each on 16 vCPUs (AMD EPYC, Intel Xeon).", "search by a learned potential (OrbMol-v2) plus a model of solvation, 3 runs (13 to 15 atoms): 108 to 217 s each on 16 vCPUs (AMD EPYC).", "relaxation of the lowest candidates by B3LYP-D4 in C-PCM water, in PySCF, 5 runs (5 to 15 atoms): 19 to 186 s each on 4 vCPUs (AMD EPYC, Intel Xeon).", "vibrations by B3LYP-D4 in C-PCM water, in PySCF, 4 runs (5 to 13 atoms): 15 to 237 s each on 4 vCPUs (AMD EPYC, Intel Xeon).", "search by a learned potential (OrbMol-v2) plus a model of solvation, 2 runs (5 to 7 atoms): 22 to 72 s each on 4 vCPUs (AMD EPYC).", "def2-TZVPD single points in PySCF, in four functionals in SMD water, and in ωB97M-V also in C-PCM and a vacuum, 12 runs (5 to 28 atoms): 28 to 1,111 s each on 4 vCPUs (AMD EPYC, Intel Xeon)."]}